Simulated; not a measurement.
{"formula": "Cs2Cu3TiF12", "space_group": "P2_1/c", "property": "lattice thermal conductivity", "of": {"temperature_K": 600}, "method": {"name": "the phonons' Boltzmann equation with three-phonon, four-phonon and isotope scattering but none by spins, and wave-like tunnelling between branches, on forces from r²SCAN", "program": "The DFT code, phono3py 4.13 and FourPhonon 1.3, with our own scripts for the force constants", "known_error": "In our tests near 300 K, some in PBEsol, crystals that were too anharmonic for this method or had imaginary modes came out at 0.3 to 4 times the measured value."}, "notes": ["The crystal is taken as perfectly ordered, and any mixing of its elements on one kind of site, as in a solid solution, would usually lower the conductivity, and greatly if their masses differ widely.", "The forces are those of the antiferromagnetic state that was calculated, at 0 K. Heat that the spins carry is left out, and so is their scattering of phonons. That scattering would lower the lattice's part, above all where the spins are disordered. In our test at 300 K, MnF₂, MnO and MnTe, and NiO and Fe₂O₃ with a U, came out at 0.7 to 1.4 times their measured conductivities, but Cr₂O₃ at 3.4 times.", "Wavevectors q are in the reciprocal axes of the conventional cell.", "The remaining notes are on the crystal's structure and ground state.", "r²SCAN can choose the wrong magnetic order, or give one to a crystal that really has none."], "caution": "Some of these results are doubtful; see the notes after them.", "values": {"conductivity_W_per_m_K": null}, "structure": {"cell": {"a": 7.812, "b": 7.022, "c": 12.178, "beta": 121.83}, "sites": [["Cs", "4e", 0.3418, 0.0033, 0.6154], ["Cu", "2a", 0, 0, 0], ["Cu", "4e", 0.0116, 0.2257, 0.2576], ["Ti", "2b", 0.5, 0, 0], ["F", "4e", 0.0316, 0.7133, 0.6062], ["F", "4e", 0.0615, 0.529, 0.8186], ["F", "4e", 0.0974, 0.1718, 0.141], ["F", "4e", 0.3346, 0.5452, 0.5661], ["F", "4e", 0.3341, 0.6523, 0.3558], ["F", "4e", 0.3525, 0.218, 0.9122]], "relaxed_in": "r²SCAN", "starting_structure": "a calculated one from the Materials Project"}, "ground_state": {"method": "r²SCAN", "program": "dft", "energy_above_hull_meV_per_atom": 0, "magnetic_order": "antiferromagnetic"}, "notes_on_the_results": {"notes": ["The conductivity isn't settled, since in displacements as large as thermal motion's at 600 K the cubic forces are 31.1% of the harmonic ones, and we trust force constants of the lattice at rest only up to 30%. The fitted force constants give no imaginary phonon.", "Its phonons' widths are on average 21.1% of their frequencies, counting none as over 100%, where we trust this perturbation theory only up to 8%. Without four-phonon scattering, whose calculated rates are unsure once they are so high, the mean width would be 10.5%. The solution itself came to 0.70 W/(m K), as a mean over directions. That and the figures below may be far off, and count as no values. In our tests, crystals that were too anharmonic mostly came out at 0.4 to 0.9 times their measured conductivities, but CuI at 4 times. The force constants were fitted to the forces in 70 randomly displaced supercells, with Born charges found by perturbation theory with PBEsol+U, on the crystal as relaxed in that, with a U of 7 eV on Cu.", "By direction, the solution came to 0.58 W/(m K) along a, 0.81 along b and 0.80 along c, and its principal values are 0.48, 0.80 and 0.81. The lowest lies 2° from the normal to b and c.", "The heat capacity is 2.52 MJ/(m³ K). In displacements as large as classical thermal motion's, the cubic forces are 31% of the harmonic ones. The strongest bonds set that figure, which says little of a loosely held atom. Over all the modes, most of which carry little heat, the phonons' widths are on average 21.1% of their frequencies, and would be 10.5% without four-phonon scattering. Four-phonon collisions make 34% of the scattering of those that carry the heat.", "Half of the heat is carried by phonons below 188 cm⁻¹, and nine tenths below 507, in a spectrum that reaches 628. Half is carried by free paths of over 0.34 nm, in modes that hold 5.5% of the heat capacity. Half is carried by phonons that are faster than 1.7 km/s, and half by those that live longer than 0.19 ps. These medians follow whichever modes still carry the heat, so more scattering can raise them.", "By frequency, in steps of 100 cm⁻¹ from zero, the shares of the heat are 42, 10, 20, 8, 9 and 11%, with 1% above 600. By branch, counted from the lowest at each wavevector, the first 6 carry 14, 12, 4, 2, 1 and 0%, and the other 102 together 66%.", "These are the 8 modes with the largest shares of the heat on this mesh of 147 wavevectors, each with its number of equivalent wavevectors, its frequency, speed and lifetime, and their joint share: branch 2 at q = (1/7, 0, 0), ×2, 14 cm⁻¹, 1.9 km/s, 6.6 ps, 2.6%; branch 1 at q = (0, 1/7, 0), ×2, 13 cm⁻¹, 1.8 km/s, 7.5 ps, 2.4%; branch 2 at q = (0, 1/7, 0), ×2, 16 cm⁻¹, 2.2 km/s, 5.0 ps, 2.4%; branch 1 at q = (1/7, 0, 0), ×2, 14 cm⁻¹, 1.9 km/s, 6.3 ps, 2.3%; branch 1 at q = (1/7, 1/7, 0), ×4, 20 cm⁻¹, 1.9 km/s, 3.4 ps, 2.3%; branch 1 at q = (1/7, 1/7, −1/3), ×4, 22 cm⁻¹, 1.6 km/s, 3.4 ps, 1.9%; branch 2 at q = (1/7, 1/7, −1/3), ×4, 25 cm⁻¹, 1.9 km/s, 2.3 ps, 1.9%; branch 1 at q = (1/7, 0, −1/3), ×2, 18 cm⁻¹, 1.9 km/s, 3.6 ps, 1.8%. The modes nearest Γ also stand for the longer waves that the mesh misses, so their shares, and those of the lowest frequencies, depend on the mesh. The four-phonon rates are sampled at random, so the lifetime and share of a mode that is scattered mostly that way can be far off.", "It would be 15% higher without four-phonon scattering, the same with one isotope of each element, and the same by relaxation times, which treat every collision as resisting the flow. Tunnelling between modes gives 78% of it, or 0.54 W/(m K), which is left out of the shares of the heat above. Our own correction for the longest sound waves, which phono3py's mesh samples poorly, gives 2% of the conductivity. In grains of 100 nm, whose walls scatter every phonon, it is 0.69 W/(m K), or 99% as much. That includes 0.54 W/(m K) of tunnelling, which was calculated again with the walls' scattering added to the modes' widths. Of the heat in those grains, tunnelling aside, half is carried below 196 cm⁻¹ and nine tenths below 509, and the lowest three branches carry 29%. With tunnelling, the conductivity within such a grain is 0.57 W/(m K) along a, 0.81 along b and 0.80 along c. Tunnelling isn't calculated again for the mean values without four-phonon scattering and with one isotope of each element, but is held at 0.54 W/(m K).", "By the fitted force constants, the lowest optical mode at Γ is 30 cm⁻¹, moving the atoms mostly along a, with 81% of its kinetic energy on Cs and 11% on F; and the lowest mode of the waves that double the cell, at q = (0, 0, 1/2), is 23 cm⁻¹, with 57% of its kinetic energy on Cs, 25% on F and 14% on Cu. Under 40 cm⁻¹ the fit can be off by tens of cm⁻¹, and can hide a weak instability. A mode can be low because its atoms are heavy, so these shares needn't show which atom is held most loosely.", "At 600 K its phonons are strongly damped. Heat then also shifts their frequencies, which is left out, and can change the value by a third or more.", "A separate calculation of its harmonic spectrum, by frozen waves, found no imaginary mode at its own wavevectors.", "The remaining notes are on the crystal's structure and ground state.", "Without a U, the gap in r²SCAN of a compound with moments on an open d shell can be several times too narrow."]}, "run_times": {"this_property": ["Drawing of randomly displaced supercells: 4 s on 4 vCPUs (Intel Xeon).", "r²SCAN single point, 74 runs (spin-polarised): from 35 s (108 atoms, 4 k-points) to 7.9 min (180 atoms, 6 k-points) on 16 vCPUs (Intel Xeon), summing to 3.2 h.", "PBEsol+U single point, 3 runs (36 atoms, spin-polarised): from 22 s (18 k-points) to 64 s (72 k-points) on 16 vCPUs (Intel Xeon), summing to 1.9 min.", "PBEsol+U search for the lowest filling of the orbitals (36 atoms, 4 k-points, spin-polarised, light settings): 1.9 min on 4 vCPUs (Intel Xeon).", "PBEsol+U relaxation (36 atoms, 18 k-points, spin-polarised, 5 steps): 53 s on 16 vCPUs (Intel Xeon).", "PBEsol+U single point with band energies, 2 runs (36 atoms, 72 k-points, spin-polarised): 92 s (bands at 34 k-points) and 2.3 min (bands at 81 k-points) on 16 vCPUs (Intel Xeon).", "PBEsol+U DFPT permittivity and Born charges with their ground state (36 atoms, 18 k-points, further k-points of its own for the field's response, spin-polarised): 5.3 min on 16 vCPUs (Intel Xeon).", "phono3py and FourPhonon, phonon Boltzmann transport with three-phonon scattering and randomly sampled four-phonon processes, after a fit of force constants to given forces (36 atoms, 147 three-phonon q-points): 14 min on 16 vCPUs (AMD EPYC).", "Together these used 58 vCPU-hours."]}}